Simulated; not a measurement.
{"formula": "Mg4NiO5", "space_group": "C2/m", "property": "refractive index and optical absorption", "method": {"name": "r²SCAN+U by independent particles, moved to HSE06's gap, without excitons, local fields, phonons or spin–orbit coupling", "program": "dft", "known_error": "We have no test on magnets, and in our tests on 54 other crystals with direct gaps over 1.2 eV, it missed the refractive index measured below the gap by 3% on average."}, "notes": ["In a magnet one shift for all transitions is crude, and those within an ion's own shell, which colour many such crystals, are missing.", "The onsets share the error of HSE06's gap. In our tests on 44 magnetic insulators of 3d metals, HSE06 missed the measured gap, mostly an edge of absorption, by 0.7 eV on average, and was usually too wide.", "Coordinates of k are in the reciprocal axes of the conventional cell.", "The remaining notes are on the crystal's structure and ground state.", "In our tests on oxides of divalent Mn or Ni, the gap in r²SCAN with a U was mostly too narrow, by up to 1.8 eV.", "r²SCAN+U can choose the wrong magnetic order, or give one to a crystal that really has none."], "caution": "The crystal's structure or ground state is in some doubt; see the notes after the results.", "values": {"refractive_index_at_long_wavelengths": 1.76, "electronic_permittivity": 3.11, "refractive_index_at_589_nm": 1.78, "birefringence_at_long_wavelengths": 0.002, "birefringence_at_589_nm": 0.002, "abbe_number": 53, "onset_of_direct_absorption_at_1_per_μm_eV": 5.8, "onset_above_band_gap_eV": 0.53, "onset_of_direct_absorption_at_10_per_μm_eV": 5.89, "direct_absorption_at_589_nm_per_μm": 0, "efficiency_of_an_ideal_solar_cell_0.5_μm_thick_by_direct_absorption_percent": 0.0}, "structure": {"cell": {"a": 9.839, "b": 2.972, "c": 7.266, "beta": 119.47}, "sites": [["Mg", "4i", 0.202, 0, 0.8004], ["Mg", "4i", 0.4017, 0, 0.6031], ["Ni", "2a", 0, 0, 0], ["O", "2c", 0, 0, 0.5], ["O", "4i", 0.2006, 0, 0.3014], ["O", "4i", 0.3985, 0, 0.1004]], "relaxed_in": "r²SCAN+U (U = 2.4 eV on Ni)", "starting_structure": "a calculated one from the Alexandria database"}, "ground_state": {"method": "r²SCAN+U", "program": "dft", "energy_above_hull_meV_per_atom": 6, "magnetic_order": "ferromagnetic", "kind_of_order_is_decided_in_this_method": false}, "notes_on_the_results": {"notes": ["Every transition is moved up by 1.16 eV, which makes the least direct gap 5.72 eV, as in HSE06. The band gap in HSE06 is 5.26 eV, and without a phonon or the flip of a spin nothing is absorbed between the two.", "The transition across r²SCAN+U's least direct gap, at a point near k = (0.67, 0, −0.44), is weak: its Kane energy 2|p|²/m is 0.10 eV, as a mean over polarisations. The first transition at that point whose mean Kane energy is 1 eV or more lies 0.76 eV higher.", "Some polarisation reaches 1 per μm at 5.74 eV, and at 5.84 eV all of them do, a spread of 0.09 eV. The first polarisation lies perpendicular to the ab plane and the last along b, 90° apart.", "Up to 13 eV, the mean ε₂, smoothed, has peaks of 1.0 at 6.0 eV and 2.2 at 7.3 eV.", "The remaining notes are on the crystal's structure and ground state.", "The magnetic order is undecided, since the lowest states are too close to rank with confidence.", "The gap depends on the order: in r²SCAN+U and on the same k-points, another state, with opposed spins and no net moment, has a gap that is 0.05 eV wider."]}, "run_times": {"this_property": ["HSE06 single point with band energies (10 atoms, 81 k-points, bands at 10 k-points, spin-polarised): 21 s on 16 vCPUs (AMD EPYC).", "r²SCAN+U single point with independent-particle optics, 2 runs (10 atoms, 432 k-points, spin-polarised): 21 s (1 k-point for the optics, 22 empty bands) and 2.1 min (29 empty bands) on 16 vCPUs (AMD EPYC).", "Together these used 45 vCPU-minutes."]}}